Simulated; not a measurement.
{"step": "Si2* → 2 Si*", "face": "δ-Ni₂Si(100)", "about": "Part of a survey of atoms and small clusters of C, B, Si and P, some with N or O, which a precursor or co-reactant might leave in the thermal atomic layer deposition of Ni2Si on itself. The slab was cut from the crystal at rev-vdW-DF2's lattice (a = 5.016, b = 3.715, c = 7.040 Å), and is 6.9 Å thick, with its lowest 44% of atoms held and Ni outermost. In rev-vdW-DF2 it had the lowest surface energy, by only 1 to 3%, of 57 endings of 9 low-index faces that aren't polar, each in its smallest cell, at chemical potentials midway between those of the film's equilibria with its two neighbouring solids. In rev-vdW-DF2's tests of this slab with Cl, CO and an adatom, a finer k-mesh than the energies' moved an energy of adsorption by up to 0.007 eV (0.5%), a wider cell (where the site was the same) by 0.009 eV (0.7%), and more held layers by 0.07 eV (5.0%), where the percentages are of those energies' mean size. The film is taken to be this form of the crystal, though it may grow in another, or be amorphous.", "method": "Plane-wave PAW DFT in our DFT code. rev-vdW-DF2 made the structures and vibrations, from starts that learned potentials proposed, and r²SCAN+rVV10, optB88-vdW and RPBE are single points on those structures. optB88-vdW is close kin to rev-vdW-DF2, so their agreement shows little, and RPBE has no dispersion, so it binds large fragments too weakly. A star marks what is adsorbed. Each fragment is alone in its cell on a clean face, where a film that grows is crowded and rough. Energies are electronic, with no zero-point energy unless they say so. The slab is Ni48Si24, with its lowest 32 atoms held, in a cell of 1.05 nm² by 22.5 Å, with a dipole correction. Its k-mesh is 2×2 shifted for structures and 3×3 for energies, which are extrapolated from a Gaussian smearing of 0.2 eV. Each energy had a search for lower electronic states. rev-vdW-DF2's also tested for a magnet, and the other methods have spin only where it found one. Wavenumbers are with the slab held still, so by the reduced mass the stretch of a bond to one of its atoms is too low, by up to about half where that atom is much the lighter. Reactants and products are each at their lowest found, and apart, from runs that aren't among those timed here. Atoms count as bonded within 1.22 times the sum of their covalent radii plus 0.1 Å, and hollows of different stacking aren't told apart.", "search": "The learned potential PET-MAD began 18 scans and 40 guesses with the bonds half made, and refined the lowest, which it also tried at 24 other places. Another learned potential climbed from 32 copies of the lowest tops. DFT tried 3 of the lowest paths, and a lower one may exist. Moves between sites and conformers are taken to be faster than the step. One calculator jumped between all these structures, which is the likely cause of any warning on its trajectory's energy.", "known_errors": ["Against 15 barriers of small molecules on Ru, Rh, Ir and NiAl, derived from measurements (three are those of functionals that match molecular beams, one of them RPBE), the mean absolute error was 0.41 eV (46% of the mean size) in rev-vdW-DF2, 0.50 (55%) in r²SCAN+rVV10, 0.35 (39%) in optB88-vdW and 0.16 (18%) in RPBE. On average rev-vdW-DF2 put the 7 from the gas 0.56 eV (77%) too low, the 5 splittings on the surface 0.29 eV (31%) too low and the 3 recombinations 0.28 eV (22%) too high. In rev-vdW-DF2, 29 differences between them of over 0.2 eV (0.87 on average) were 58% off, and 86% had the right sign. So rev-vdW-DF2 missed our pass mark (0.2 eV and 25%, with differences under 50% off and 85% right in sign). RPBE met it. Trends between faces are barely tested. No measured case had a halogen, a precursor or a large ligand, or was on Mo or a silicide.", "No measured case had B, Si, P, a bare cluster or a C–C scission, and the error in an energy of formation grows with each atom.", "A random 162 steps were searched again on PET-MAD alone, about three times as hard and from another seed. In rev-vdW-DF2 its top was over 0.1 eV lower (about 14% of a typical barrier) in 24, and that much higher in 11. Only 10 of the lower ones were converged saddles that lead to the products, and those were at most 0.5 eV lower.", "As a test of the program alone, VASP made r²SCAN+rVV10 single points on the same structures for 1099 steps of smaller fragments without spin. Its barriers differed from our DFT code's by a mean 0.004 eV (0.6% of their mean size), and by at most 0.03."], "outcome": "The top is a saddle that was converged on DFT's forces, with a negative curvature along its mode. DFT relaxations from its two sides gave the structures before and after it. Those could stop at 0.05 eV/Å, so either may be a shelf and no true minimum.", "top_above_the_reactants_eV": {"rev-vdW-DF2": 0.37, "r²SCAN+rVV10": 0.46, "optB88-vdW": 0.34, "RPBE": 0.43, "range": "0.12 eV, 30% of their mean size (0.12 eV without RPBE)"}, "reaction_energy_eV": {"rev-vdW-DF2": 0.12, "r²SCAN+rVV10": 0.41, "optB88-vdW": 0.01, "RPBE": -0.05, "range": "0.46 eV, 312% of their mean size (0.40 eV without RPBE)", "signs": "differ, but only by RPBE's"}, "rates": {"about": "By transition-state theory, at kT/h over the highest in free energy of the top and the two sides, with no tunnelling, diffusion or count of equivalent paths. Where two fragments meet, a constant is per site, and is to be multiplied by both coverages. The adsorbate's atoms vibrate harmonically on a rigid slab, with imaginary modes and those under 50 cm⁻¹ raised to that, which understates the entropy of what is loosely bound.", "°C": [200, 300, 400], "forward": {"rev-vdW-DF2_zero_point_change_to_the_top_eV": -0.01, "rev-vdW-DF2_prefactor_over_the_top_at_300_°C_per_s": "5.1e+12", "log10_rate_constant_per_s": {"rev-vdW-DF2": [8.9, 9.6, 10.1], "r²SCAN+rVV10": [7.9, 8.8, 9.4], "optB88-vdW": [9.2, 9.8, 10.3], "RPBE": [8.2, 9.0, 9.6], "range": [1.3, 1.0, 0.9], "range_without_RPBE": [1.3, 1.0, 0.9]}}, "backward": {"rev-vdW-DF2_zero_point_change_to_the_top_eV": -0.01, "rev-vdW-DF2_prefactor_over_the_top_at_300_°C_per_s": "4.4e+12", "log10_rate_constant_per_s": {"rev-vdW-DF2": [10.1, 10.6, 10.9], "r²SCAN+rVV10": [12.2, 12.3, 12.4], "optB88-vdW": [9.3, 9.9, 10.3], "RPBE": [7.6, 8.5, 9.2], "range": [4.6, 3.8, 3.2], "range_without_RPBE": [2.9, 2.4, 2.1]}}}, "in_rev-vdW-DF2": {"apart": {"Si2*": "Si to 3 Ni and 3 Si (×2)", "Si*": "Si to 4 Ni and 1 Si"}, "along_the_path": {"before": {"eV_against_the_top_on_the_structures_mesh": -0.38, "parting_Si1–Si2_Å": 2.5, "bonded": "Si to 3 Ni and 3 Si (×2)"}, "top": {"eV_against_the_top_on_the_structures_mesh": 0.0, "parting_Si1–Si2_Å": 4.2, "bonded": "Si to 3 Ni and 3 Si; Si to 2 Ni and 1 Si"}, "after": {"eV_against_the_top_on_the_structures_mesh": -0.2, "parting_Si1–Si2_Å": 5.04, "bonded": "Si to 3 Ni and 3 Si; Si to 4 Ni and 1 Si"}}, "at_the_top": {"bonds_to_the_slab_Å": {"Si1–Ni(s)": [2.34, 2.34, 2.54], "Si1–Si(s)": [2.57, 2.66, 2.66], "Si2–Ni(s)": [2.21, 2.21], "Si2–Si(s)": [2.45]}, "bader_charge_e": 0.6, "bader_charges_e": {"Si1": 0.26, "Si2": 0.34}, "work_function_eV": {"clean": 4.95, "with_it": 5.01}, "d_band_centre_of_the_bonded_atoms_when_clean_eV": -1.52, "largest_move_of_a_slab_atom_Å": 0.58, "wavenumbers_cm-1": "75 132 232 241 289 294", "structure_Å": "Si1 0.00 0.00 0.58; Si2 2.87 3.02 1.12; Ni(s) 0.13 0.14 -1.95; Si(s) -1.56 -1.65 -0.62; Si(s) -0.41 2.34 -0.62; Si(s) 2.36 -0.28 -0.62; Ni(s) -1.93 0.61 -0.58; Ni(s) 0.72 -1.90 -0.58; Si(s) 3.41 3.60 -1.20; Ni(s) 1.16 3.91 0.02; Ni(s) 3.84 1.36 0.02"}}, "doubts": ["Some of these results are doubtful; see the notes after them."], "notes_on_the_results": {"doubts": ["Si* moves an atom of the slab by 0.76 Å, so it doesn't simply lie on the face as that was cut.", "On a rigid slab the saddle has no imaginary mode, so its lowest one is left out of the rates."]}, "run_times": ["a search for a fragment's poses with the learned potential PET-MAD (74 atoms): 211 s on 16 vCPUs (Intel Xeon).", "a search for a step's saddles with the learned potential PET-MAD (74 atoms): 406 s on 16 vCPUs (AMD EPYC).", "rev-vdW-DF2 search for a saddle and its ends in our DFT code, with the learned potential PET-MAD choosing the steps, 2 runs (74 atoms): 221 to 514 s each on 16 vCPUs (AMD EPYC).", "rev-vdW-DF2 relaxation of a slab in our DFT code (72 atoms): 23 s on 16 vCPUs (AMD EPYC).", "rev-vdW-DF2 single point on a slab in our DFT code, with a search for lower electronic states, 3 runs (72 to 74 atoms): 21 to 298 s each on 16 vCPUs (AMD EPYC, Intel Xeon).", "r²SCAN+rVV10 single point on a slab in our DFT code, with a search for lower electronic states, 2 runs (72 to 74 atoms): 89 to 175 s each on 16 vCPUs (AMD EPYC, Intel Xeon).", "optB88-vdW single point on a slab in our DFT code, with a search for lower electronic states, 2 runs (72 to 74 atoms): 32 to 33 s each on 16 vCPUs (AMD EPYC).", "RPBE single point on a slab in our DFT code, with a search for lower electronic states, 2 runs (72 to 74 atoms): 26 to 111 s each on 16 vCPUs (AMD EPYC, Intel Xeon).", "searches for saddles and their ends with a learned potential, and not DFT (74 atoms): 12 s on one shared H100.", "rev-vdW-DF2 force constants of an adsorbate by finite differences in our DFT code (74 atoms): 98 s on 16 vCPUs (AMD EPYC)."]}